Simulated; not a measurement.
{"material": "amorphous Si₇₂Ca₂₂P₆ oxide", "family": "silicate glasses and oxynitrides", "design": {"base": "Si", "second": "P", "second_percent": 6, "third": "Ca", "third_percent": 22, "fourth": null, "fourth_percent": 0, "nitrogen": 0}, "nominal_atomic_percent": {"Ca": 7.83, "O": 64.41, "P": 2.14, "Si": 25.62}, "method": "The learned potential PET-MAD-S 1.6 cooled 6 melts of about 101 atoms (starting temperature 3600 to 4400 K) at 80 to 96 K/ps, with its pressure corrected to DFT's, to 45% of their starting temperature, and then to 300 K in a few ps. r²SCAN+rVV10 then relaxed each glass's atoms and volume at 0 K. Springs kept the hot anions from pairing. So fast a quench leaves more disorder than a real glass has, and the composition may really crystallise or unmix. VASP then calculated the cells in r²SCAN+rVV10 at one k-point, without spin. A cell counts as relaxed if no force is over 0.15 eV/Å. A learned potential proposes how the ions follow a strain or a field, and directions in which it slides are pinned. That can leave one cell's modulus a fifth too high. The moduli are Voigt's averages, an upper bound. Neighbours are counted within 1.32 times the cation's usual distance to its three nearest anions, and their means are over the cations. The mean bond length averages each kind of bond's median. The formation energy is from the elements' crystals and molecules, whose runs had their own cutoff and k-meshes, with no correction. The electrons' responses are plain r²SCAN's. The spectrum is of independent electrons on a finer mesh, with the empty bands raised by HSE06's shift. Tauc's line is fitted where α is 30,000 to 200,000 per cm, and no gap is given where it ends well below the cells' lowest transitions. The index is at 633 nm, from ε∞ in a finite field, with that spectrum's dispersion.", "check_against_measurements": {"summary": "Against measurements on dense films and bulk glasses of oxides and oxynitrides, this method's mean error, and its root-mean-square error in a change, were: density 1% low and 5% (45 cases); Young's modulus 18% low and 21% (29 cases); index 1% high and 3% (34 cases); dielectric constant κ 3% low and 37% (76 cases); Tauc gap 13% low and 23% (31 cases, and 1 with no value). Over amorphous materials of all sorts, they were 1% high and 2% for 50 bond lengths, and 1% high and 13% for 53 coordination numbers. No formation energy or thermal conductivity was compared.", "properties": {"density": {"bar": "met", "least_change_taken_as_resolved": "12%"}, "Young's modulus": {"bar": "missed, with an error in a change of 21% (23% among films), against a bar of 11% and 64% for predicting no change", "least_change_taken_as_resolved": "26%"}, "refractive index": {"bar": "missed, with an error in a change of 4.1% among films, against a bar of 3.5% and 19% for predicting no change", "least_change_taken_as_resolved": "7%"}, "dielectric constant κ": {"bar": "missed, with an error in a change of 37% (45% among films), against a bar of 15% and 90% for predicting no change", "least_change_taken_as_resolved": "57%"}, "Tauc gap": {"bar": "missed, with an error in a change of 23%, against a bar of 9% and 39% for predicting no change", "least_change_taken_as_resolved": "26%"}, "mean bond length": {"bar": "missed, with an error in a change of 2.7% among films, against a bar of 2% and 22% for predicting no change", "least_change_taken_as_resolved": "4%"}, "mean coordination number": {"bar": "missed, with an error in a change of 13% (15% among films), against a bar of 10% and 69% for predicting no change", "least_change_taken_as_resolved": "17%"}}}, "density_g_per_cm3": {"mean": 2.507, "standard_error": 0.017, "cells": 6}, "youngs_modulus_gpa": {"mean": 61.077, "standard_error": 2.98, "cells": 6}, "refractive_index": {"mean": 1.544, "standard_error": 0.005, "cells": 4}, "static_dielectric_constant": {"mean": 5.601, "standard_error": 0.131, "cells": 4}, "tauc_gap_ev": {"mean": 6.954, "standard_error": 0.075, "cells": 4}, "mean_coordination": {"mean": 4.389, "standard_error": 0.012, "cells": 6}, "mean_bond_length_angstrom": {"mean": 1.84, "standard_error": 0.004, "cells": 6}, "formation_energy_ev_per_atom": {"mean": -3.023, "standard_error": 0.007, "cells": 6}, "reuss_lower_bound_on_youngs_modulus_gpa": 50.611, "neighbours": {"Ca": {"O": {"number": 5.708, "median_distance_angstrom": 2.381}}, "O": {"Ca": {"number": 0.703, "median_distance_angstrom": 2.381}, "P": {"number": 0.123, "median_distance_angstrom": 1.534}, "Si": {"number": 1.605, "median_distance_angstrom": 1.626}}, "P": {"O": {"number": 4.0, "median_distance_angstrom": 1.534}}, "Si": {"O": {"number": 4.013, "median_distance_angstrom": 1.626}}}, "spectrum": {"note": "Near and below the gap it includes the defect states that so fast a quench leaves.", "photon_energy_ev": [6.0, 6.5, 7.0, 7.5, 8.0, 8.5, 9.0, 9.5, 10.0], "epsilon_2": [0.001, 0.015, 0.059, 0.12, 0.251, 0.503, 0.862, 1.278, 1.554]}, "notes_on_the_results": {"remarks": ["HSE06's highest filled and lowest empty levels at Γ, which may be a defect's, lie 5.88, 5.68, 6.00, 5.75 eV apart in the cells. It puts the six levels on each side of the gap 1.15 eV further apart, on average, than r²SCAN does.", "Tauc's line is fitted to the cells' mean r²SCAN spectrum of independent electrons, raised by that much, where α is 30,000 to 200,000 cm⁻¹. α first reaches 10,000 cm⁻¹ at 6.90 eV and 100,000 cm⁻¹ at 8.40 eV.", "The cells' own indices are 1.556, 1.547, 1.533, 1.539, and those cells' mean density is 2.518 g/cm³."]}, "run_times": ["melt and quench on the learned potential PET-MAD-S 1.6 (with VASP's single points, to correct its pressure), 6 runs (101 atoms): 6,696 to 8,250 s each on 4 vCPUs (AMD EPYC).", "r²SCAN+rVV10 relaxation in VASP, 6 runs (101 atoms): 249 to 1,569 s each on 16 vCPUs (AMD EPYC, Intel Xeon).", "r²SCAN response to a field in VASP, 4 runs (101 atoms): 1,178 to 2,177 s each on 16 vCPUs (AMD EPYC, Intel Xeon).", "r²SCAN+rVV10 force constants in VASP, 4 runs (101 atoms): 487 to 1,097 s each on 16 vCPUs (AMD EPYC, Intel Xeon).", "r²SCAN+rVV10 elastic constants in VASP, 6 runs (101 atoms): 759 to 1,266 s each on 16 vCPUs (AMD EPYC, Intel Xeon).", "HSE06 levels in VASP, 4 runs (101 atoms): 173 to 324 s each on 16 vCPUs (AMD EPYC, Intel Xeon).", "r²SCAN optical spectrum in VASP, 4 runs (101 atoms): 641 to 864 s each on 16 vCPUs (AMD EPYC, Intel Xeon).", "r²SCAN response to a field in VASP (again, by damped steps, as the Born charges had missed their sum rule) (101 atoms): 3,232 s on 16 vCPUs (AMD EPYC)."]}